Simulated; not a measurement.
{"step": "HCOOH* → COOH* + H*", "covered_by": "(EtCp)*, 3 in the cell, or 1.7 a nm²", "abbreviations": {"EtCp": "ethylcyclopentadienyl, C7H9"}, "face": "Rh(211)", "about": "Part of a network of reactions for the thermal atomic layer deposition of Rh on itself. The slab was cut from the crystal at rev-vdW-DF2's lattice (a = 3.811 Å), and is 8.4 Å thick, with its lowest 50% of atoms held. It has (111) terraces three atoms wide, between (100) steps. In rev-vdW-DF2's tests of this slab with Cl, CO and an adatom, a finer k-mesh than the energies' moved an energy of adsorption by up to 0.02 eV (1.3%), a wider cell (where the site was the same) by 0.006 eV (0.4%), and more held layers by 0.03 eV (1.7%), where the percentages are of those energies' mean size. The clean slab has no moment in rev-vdW-DF2, but r²SCAN+rVV10 has a magnetic state that is 2 meV an atom lower, which isn't used.", "method": "Plane-wave PAW DFT in our DFT code. rev-vdW-DF2 made the structures and vibrations, from starts that learned potentials proposed, and r²SCAN+rVV10, optB88-vdW and RPBE are single points on those structures. optB88-vdW is close kin to rev-vdW-DF2, so their agreement shows little. RPBE has no dispersion, so it binds large fragments too weakly, to the slab and to each other. A star marks what is adsorbed. Energies are electronic, with no zero-point energy unless they say so. PET-MAD ran with D3 dispersion. The slab is Rh120, with its lowest 60 atoms held, in a cell of 1.78 nm² by 25 Å, with a dipole correction. Its k-mesh is 2×2 shifted for structures and 2×2 shifted for energies, which are extrapolated from a Gaussian smearing of 0.2 eV. Each energy had a search for lower electronic states. rev-vdW-DF2's also tested for a magnet, and the other methods have spin only where it found one. In a bond or a structure the slab's atoms are marked (s) and the layer's (l), and z is from the slab's highest atom under the layer alone. Atoms count as bonded within 1.22 times the sum of their covalent radii plus 0.1 Å, and hollows of different stacking aren't told apart. Wavenumbers are with the slab held still, so by the reduced mass the stretch of a bond to one of its atoms is too low, by up to about half where that atom is much the lighter. The layer is held still too, so the stretch of a heavy atom's bond to one of its light atoms can be several times too low. The layer's copies are spectators, and whatever the equation names is added to them. Every structure has that same count, which stay whole on the slab but are arranged anew, and its energy is taken against the layer alone, as its own search arranged it, which needn't be the lowest way. What is added can squeeze the spectators into the rest of a small cell, which can cost more than on a wide face at this coverage. Only a metal atom that is added, bare or in a complex, may bond to spectators, and not if one of its ligands is their like. Any other bond to one counts as another species, and so as another step. Whether such a layer would form, or last at a process's temperature, isn't tested here. Each reactant and product is at its lowest found, in a cell of its own with the whole layer.", "the_layer_alone_in_rev-vdW-DF2": {"copies_by_their_bonds": {"C to 1 Rh (×5)": 3}}, "search": "The learned potential PET-MAD began 18 scans and 40 guesses with the bonds half made, tried tops in 64 further arrangements of the spectators, and refined the lowest. DFT tried 4 of its lowest paths, and a lower one may exist. Moves between sites, of the spectators too, are taken to be faster than the step.", "known_errors": ["Against 15 barriers of small molecules on Ru, Rh, Ir and NiAl, derived from measurements (three are those of functionals that match molecular beams, one of them RPBE), the mean absolute error was 0.41 eV (46% of the mean size) in rev-vdW-DF2, 0.50 (55%) in r²SCAN+rVV10, 0.35 (39%) in optB88-vdW and 0.16 (18%) in RPBE. On average rev-vdW-DF2 put the 7 from the gas 0.56 eV (77%) too low, the 5 splittings on the surface 0.29 eV (31%) too low and the 3 recombinations 0.28 eV (22%) too high. In rev-vdW-DF2, 29 differences between them of over 0.2 eV (0.87 on average) were 58% off, and 86% had the right sign. So rev-vdW-DF2 missed our pass mark (0.2 eV and 25%, with differences under 50% off and 85% right in sign). RPBE met it. Trends between faces are barely tested. No measured case had a halogen, a precursor or a large ligand, or was on Mo or a silicide.", "That check is of clean faces. Among spectators only two values were checked, water's binding among O on Ru and CO's barrier to burning among O on Rh (with 0.44 of a layer, against the measured 0.5), and the mean absolute error was 0.18 eV (20% of the mean size) in rev-vdW-DF2, 0.33 (37%) in r²SCAN+rVV10, 0.18 (21%) in optB88-vdW and 0.27 (30%) in RPBE. These are too few for a pass.", "A lower arrangement may exist. A fragment that is no step's reactant has seldom had such a start.", "Of 161 random states and tops on covered faces, a search twice as long from another seed found one lower by over 0.1 eV for 29 (18%), by 1.12 eV at most, and only a higher one for 25. It found one for 1 of the 2 that had none.", "In 14 random cases with no spin in the narrower cells, VASP's r²SCAN+rVV10 gave the saddles' heights over their two ends within 0.008 eV of this program's on average (1.0% of their mean size), and 0.04 eV at worst."], "outcome": "The top is a saddle that was converged on DFT's forces, with a negative curvature along its mode. DFT relaxations from its two sides gave the structures before and after it. Those could stop at 0.05 eV/Å, so either may be a shelf and no true minimum.", "top_above_the_reactants_eV": {"covered": {"rev-vdW-DF2": 0.16, "r²SCAN+rVV10": 0.09, "optB88-vdW": 0.23, "RPBE": 0.19, "range": "0.14 eV, 84% of their mean size (0.14 eV without RPBE)"}, "clean": {"rev-vdW-DF2": 0.16, "r²SCAN+rVV10": 0.08, "optB88-vdW": 0.23, "RPBE": 0.25}}, "top_above_the_free_molecule_eV": {"covered": {"rev-vdW-DF2": -0.83, "r²SCAN+rVV10": -1.1, "optB88-vdW": -0.82, "RPBE": -0.06, "range": "1.04 eV, 148% of their mean size (0.28 eV without RPBE)", "signs": "agree"}, "clean": {"rev-vdW-DF2": -0.84, "r²SCAN+rVV10": -1.11, "optB88-vdW": -0.8, "RPBE": -0.13}}, "top_above_the_products_eV": {"covered": {"rev-vdW-DF2": 0.82, "r²SCAN+rVV10": 0.86, "optB88-vdW": 0.83, "RPBE": 0.88, "range": "0.06 eV, 7% of their mean size (0.04 eV without RPBE)"}, "clean": {"rev-vdW-DF2": 0.72, "r²SCAN+rVV10": 0.77, "optB88-vdW": 0.74, "RPBE": 0.74}}, "reaction_energy_eV": {"covered": {"rev-vdW-DF2": -0.66, "r²SCAN+rVV10": -0.77, "optB88-vdW": -0.6, "RPBE": -0.68, "range": "0.17 eV, 25% of their mean size (0.17 eV without RPBE)", "signs": "agree"}, "clean": {"rev-vdW-DF2": -0.56, "r²SCAN+rVV10": -0.69, "optB88-vdW": -0.51, "RPBE": -0.49}}, "rise_of_the_top_from_the_clean_face_eV": {"rev-vdW-DF2": 0.01, "r²SCAN+rVV10": 0.01, "optB88-vdW": -0.02, "RPBE": 0.08, "range": "0.10 eV, of values near zero (0.03 eV without RPBE)", "signs": "too near zero to tell"}, "rates": {"about": "By transition-state theory, at kT/h over the highest in free energy of the top and the two sides, with no tunnelling, diffusion or count of equivalent paths. Where two fragments meet, a constant is per site, and is to be multiplied by both coverages. The adsorbate's atoms vibrate harmonically on a rigid slab, with imaginary modes and those under 50 cm⁻¹ raised to that, which understates the entropy of what is loosely bound. They leave out the layer's own vibrations and the entropy of its arrangements.", "°C": [200, 300, 400], "forward": {"rev-vdW-DF2_zero_point_change_to_the_top_eV": -0.1, "rev-vdW-DF2_prefactor_over_the_top_at_300_°C_per_s": "1.4e+12", "log10_rate_constant_per_s": {"rev-vdW-DF2": [11.4, 11.6, 11.7], "r²SCAN+rVV10": [12.2, 12.2, 12.2], "optB88-vdW": [10.7, 11.0, 11.2], "RPBE": [11.1, 11.3, 11.5], "range": [1.5, 1.2, 1.0], "range_without_RPBE": [1.5, 1.2, 1.0]}}, "backward": {"rev-vdW-DF2_zero_point_change_to_the_top_eV": 0.0, "rev-vdW-DF2_prefactor_over_the_top_at_300_°C_per_s": "5.2e+12", "log10_rate_constant_per_s": {"rev-vdW-DF2": [4.0, 5.5, 6.6], "r²SCAN+rVV10": [3.6, 5.2, 6.3], "optB88-vdW": [3.9, 5.4, 6.5], "RPBE": [3.4, 5.0, 6.2], "range": [0.6, 0.5, 0.4], "range_without_RPBE": [0.4, 0.3, 0.3]}}, "from_the_gas": {"about": "Of an ideal gas that is trapped at every collision, and then either leaves or takes this step, on 15 sites a nm². It assumes a free way to where the path begins, which may be a ready hole in the layer, so the real chance may be orders of magnitude lower.", "collisions_per_site_and_s_at_10_Pa": [12000.0, 11000.0, 10000.0], "log10_chance_per_collision_if_the_way_in_is_free": {"rev-vdW-DF2": [0.0, 0.0, 0.0], "r²SCAN+rVV10": [0.0, 0.0, 0.0], "optB88-vdW": [0.0, 0.0, 0.0], "RPBE": [-2.9, -3.1, -3.1], "range": [2.9, 3.1, 3.1], "range_without_RPBE": [0.0, 0.0, 0.0]}}}, "in_rev-vdW-DF2": {"apart": {"HCOOH*": "O to 1 Rh", "H*": "H to 2 Rh", "COOH*": "O to 1 Rh; C to 1 Rh"}, "along_the_path": {"before": {"eV_against_the_top_on_the_structures_mesh": -0.06, "parting_C2–H3_Å": 1.11, "bonded": "O to 1 Rh; C to 1 Rh"}, "top": {"eV_against_the_top_on_the_structures_mesh": 0.0, "parting_C2–H3_Å": 1.33, "bonded": "O to 1 Rh; C to 1 Rh; H to 1 Rh"}, "after": {"eV_against_the_top_on_the_structures_mesh": -0.66, "parting_C2–H3_Å": 2.7, "bonded": "O to 1 Rh; C to 1 Rh; H to 3 Rh"}}, "at_the_top": {"bonds_to_the_slab_Å": {"O1–Rh(s)": [2.14], "C2–Rh(s)": [2.01], "H3–Rh(s)": [1.72]}, "own_bonds_Å": {"O1–C2": 1.27, "C2–H3": 1.33, "C2–O4": 1.36, "O4–H5": 0.98}, "bader_charge_e": -0.34, "bader_charges_e": {"O1": -1.1, "C2": 1.25, "H3": 0.01, "O4": -1.06, "H5": 0.56}, "work_function_eV": {"the_layer_alone": 3.95, "with_it": 3.88}, "wavenumbers_cm-1": "225i 65 91 173 241 322 527 619 779 894 1032 1244 1379 1690 3545", "to_the_nearest_spectators_Å": ["O4–H(l) 2.55", "O1–H(l) 3.36", "O1–H(l) 4.45"], "structure_Å": "O1 0.00 0.00 1.93; C2 0.36 -1.21 1.76; H3 -0.58 -2.14 1.66; O4 1.33 -1.70 2.59; H5 1.64 -0.93 3.12; Rh(s) -0.62 0.55 -0.04; Rh(s) -0.07 -2.12 0.03; H(l) 3.58 -2.59 1.80; H(l) -2.66 2.06 2.04; H(l) 1.95 3.99 1.59"}}, "notes": ["Some of the clean face's values are from a cell of another width."], "doubts": ["The barrier to getting through the layer from the gas has no estimate here, and may be what limits this step."], "run_times": ["a search for a fragment's layers with the learned potential PET-MAD (280 atoms): 9,642 s on 16 vCPUs (AMD EPYC).", "anneals by molecular dynamics, and relaxations with a learned potential, and not DFT (168 atoms): 119 s on one shared H100.", "relaxations with a learned potential, and not DFT (168 atoms): 2 s on one shared H100.", "rev-vdW-DF2 relaxation of a slab in our DFT code, 4 runs (168 atoms): 383 to 603 s each on 16 vCPUs (AMD EPYC).", "rev-vdW-DF2 single point on a slab in our DFT code, with a search for lower electronic states, 4 runs (168 to 173 atoms): 90 to 1,065 s each on 16 vCPUs (AMD EPYC, Intel Xeon).", "a search for a fragment's poses with the learned potential PET-MAD (125 atoms): 779 s on 16 vCPUs (AMD EPYC).", "a search for a step's saddles with the learned potential PET-MAD, 2 runs (125 to 173 atoms): 1,404 to 2,108 s each on 16 vCPUs (AMD EPYC, Intel Xeon).", "a search for a fragment's poses among spectators with the learned potential PET-MAD (173 atoms): 971 s on 16 vCPUs (AMD EPYC).", "rev-vdW-DF2 search for a saddle and its ends in our DFT code, with the learned potential PET-MAD choosing the steps (173 atoms): 4,584 s on 16 vCPUs (Intel Xeon).", "r²SCAN+rVV10 single point on a slab in our DFT code, with a search for lower electronic states, 2 runs (168 to 173 atoms): 281 to 410 s each on 16 vCPUs (AMD EPYC, Intel Xeon).", "optB88-vdW single point on a slab in our DFT code, with a search for lower electronic states, 2 runs (168 to 173 atoms): 100 to 128 s each on 16 vCPUs (AMD EPYC, Intel Xeon).", "RPBE single point on a slab in our DFT code, with a search for lower electronic states, 2 runs (168 to 173 atoms): 85 to 163 s each on 16 vCPUs (AMD EPYC, Intel Xeon).", "rev-vdW-DF2 force constants of an adsorbate by finite differences in our DFT code (173 atoms): 5,162 s on 16 vCPUs (Intel Xeon)."]}